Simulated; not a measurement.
{"formula": "RhSe4", "space_group": "P2_1/c", "property": "optical response and colour of a metal", "method": {"name": "r²SCAN+rVV10", "program": "dft", "known_error": "In our tests on 21 metals, its reflectance near 633 nm missed the measured one by 4 percentage points in the median, but by 19 to 28 in copper, TiN and AuAl₂, and in an earlier test by 38 in VN."}, "notes": ["The spectrum is that of independent particles, without local fields or spin–orbit coupling. The free electrons' damping isn't calculated, but taken as 0.1 eV. The transitions between bands are smeared by 0.1 eV, and their lifetimes, which would smooth peaks and dips, are left out.", "A reflectance is a flat surface's at normal incidence, and the colour is that of its mirror reflection in daylight. They and ε are means over polarisations. The film is free-standing and has that mean ε, and the sunlight is AM1.5G. The sphere is far smaller than the wavelength, and a value for a range is a mean over photon energy.", "Local fields would change ε most for light polarised perpendicular to its layers.", "The lowest plasmon is taken as the first energy at which ε₁ rises through zero with an ε₂ under 2, or under 5 if that zero is sharp. The strongest peak of energy loss can lie far higher. Over 8 eV ε₁ often grazes zero, so the plasmon can be many eV wide, and another zero could have counted. Its energy hasn't been tested against measurement."], "structure": {"cell": {"a": 6.663, "b": 4.92, "c": 6.766, "beta": 89.72}, "sites": [["Rh", "2a", 0, 0, 0], ["Se", "4e", 0.1945, 0.1942, 0.2757], ["Se", "4e", 0.2849, 0.6891, 0.9688]], "relaxed_in": "r²SCAN+rVV10", "starting_structure": "a calculated one from the Alexandria database"}, "values": {"unscreened_plasma_energy_of_free_electrons_eV": 2.22, "least_unscreened_plasma_energy_over_polarisations_eV": 0.88, "polarisation_of_plasmon_and_onset": "in the direction in which the crystal conducts best", "lowest_plasmon_eV": 20.21, "interband_onset_eV": null, "reflectance_percent": {"450 nm": 42, "550 nm": 45, "633 nm": 42, "650 nm": 42}, "permittivity_at_633_nm": {"ε1": 14, "ε2": 13}, "interband_ε2": {"0.5 eV": 20, "0.75 eV": 16, "1 eV": 7.0, "1.25 eV": 5.1, "1.5 eV": 8.2, "2 eV": 13, "3 eV": 15, "5 eV": 7.1}, "colour_CIELAB": {"L*": 73, "a*": -4, "b*": 2, "C*": 4}, "sunlight_absorbed_by_an_opaque_piece_percent": 59, "daylight_through_a_10_nm_film_percent": 26, "width_of_hyperbolic_range_eV": 0.09, "absorption_of_a_small_sphere_in_water_um2_per_um3": {"400 to 700 nm": 10, "700 to 1350 nm": 3.9}, "mean_interband_ε2_from_800_to_2500_nm": 11}, "ground_state": {"method": "r²SCAN+rVV10", "program": "dft", "energy_above_hull_meV_per_atom": 75, "magnetic_order": "none"}, "notes_on_the_results": {"notes": ["The free electrons' plasma energy is 2.22 eV (3.0 along b, 2.2 nearly perpendicular to the ab plane and 0.9 at 6° from a). The plasmon is given for light polarised in the direction in which the crystal conducts best. That polarisation's ε₁ first rises through zero at 0.71 eV, but with an ε₂ of 17 that is too damped to count as a plasmon. The lowest zero that is sharp, or has little loss, is the plasmon at 20.21 eV.", "Up to 8 eV, the mean ε₂ of the transitions between bands has local peaks of 21 at 0.6 eV and 18 at 2.4 eV. For light polarised in the direction in which the crystal conducts best, the ε₂ of the transitions between bands is already over 1 at 0.3 eV, the lowest energy that is looked at, so no onset is given. A clear window, in which it stays under 1 just above the plasmon, is looked for only where the plasmon lies under 5 eV.", "At 633 nm, by axis, ε is 12 + 7.9i at 14° from a, 13 + 17i along b and 18 + 13i at 14° from c. Depending on the polarisation, the reflectance runs from 35 to 46%, a contrast of 11 points.", "Between 0.5 and 5 eV, a small sphere of it in water absorbs with its most prominent peak at 0.88 eV, where its cross-section for each volume is 7.2 μm² per μm³ and ε is −0.85 + 11i for the polarisation that absorbs most. By 5 eV that cross-section has risen further, to 66. The sphere's plasmon needs ε₁ near −3.5 and a small ε₂.", "From 0.3 eV, the lowest energy that is looked at, to 0.39 eV the crystal is hyperbolic: ε₁ is negative for one polarisation and positive for another, and in both larger in size than ε₂. The loss matters least at 0.30 eV, where ε is −63 + 42i along b and 15 + 9.2i at 6° from a. Its upper end is set by the negative ε₁, and just beyond it ε is −25 + 27i along b."]}, "run_times": {"this_property": ["r²SCAN+rVV10 single point with independent-particle optics (10 atoms, 280 k-points, 140-point k-mesh for the optics, 155 bands, k·p interpolation between the k-points): 38 s on 16 vCPUs (AMD EPYC)."]}}